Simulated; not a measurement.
{"formula": "Ta2Al", "space_group": "P4_2/mnm", "property": "relaxed structure and ground state", "method": {"name": "BEEF-vdW", "program": "VASP 6.6.1", "in_general": "The crystal is relaxed with density functional theory in VASP, a plane-wave PAW code, using BEEF-vdW, a nonlocal van der Waals functional that was trained on molecules, solids and surfaces, with spin. DFT starts from a learned potential's guess (PET-MAD or PET-OMat) where that lies near the starting structure, and from the starting structure too where the guess goes far. A few collinear magnetic orders are tried wherever a moment survives, and the relaxation keeps the starting symmetry unless such an order lowers it. All this is at 0 K, for perfectly ordered crystals, without zero-point energy, spin–orbit coupling or a Hubbard U. VASP gives the energies, forces and stresses, and our own optimiser moves the atoms and the cell, with the stress corrected for the finite cutoff."}, "values": {"volume_Å3_per_atom": 17.2, "density_g_per_cm3": 12.52, "formation_energy_eV_per_atom": -0.253, "band_gap_eV": 0.0, "magnetic_order": "none"}, "structure": {"cell": {"a": 9.941, "c": 5.221}, "sites": [["Ta", "4f", 0.398, 0.398, 0], ["Ta", "8i", 0.1293, 0.4642, 0], ["Ta", "8j", 0.1816, 0.1816, 0.2516], ["Al", "2a", 0, 0, 0], ["Al", "8i", 0.0664, 0.7376, 0]], "relaxed_in": "BEEF-vdW", "starting_structure": "a calculated one from the Materials Project", "before_relaxation": {"space_group": "P4_2/mnm", "cell": {"a": 9.905, "c": 5.195}, "sites": [["Ta", "4f", 0.398, 0.398, 0], ["Ta", "8i", 0.1292, 0.4642, 0], ["Ta", "8j", 0.1814, 0.1814, 0.2518], ["Al", "2a", 0, 0, 0], ["Al", "8i", 0.0664, 0.7376, 0]]}}, "notes_on_the_results": {"notes": ["Relaxed Ta₂Al: space group P4_2/mnm, 30 atoms in the primitive cell, 17.20 Å³ per atom, 12.52 g/cm³", "Neighbours: Ta1 has 9 Ta at 2.75 to 3.31 Å and 6 Al (2 at 2.98 and 4 at 3.08 Å). Ta2 has 10 Ta (2 at 2.67 to 2.75 and 8 at 3.14 to 3.22 Å) and 4 Al (1 at 2.79, 1 at 2.80 and 2 at 2.84 Å). Ta3 has 9 Ta (2 at 2.59 to 2.63 and 7 at 3.14 to 3.31 Å) and 5 Al (1 at 2.87, 2 at 2.88 and 2 at 2.91 Å). Al1 has 4 Al at 2.69 Å and 8 Ta (4 at 2.87 and 4 at 2.98 Å) [icosahedron]. Al2 has 2 Al at 2.69 and 2.75 Å and 10 Ta at 2.79 to 3.08 Å [icosahedron].", "Formation energy: −0.253 eV per atom, from bcc Ta (space group Im-3m) and fcc Al (space group Fm-3m).", "Magnetism: no moments. No lower state came from starting with parallel spins.", "Band gap (BEEF-vdW): none, so it is a metal. The density of states at the Fermi level, averaged over about 0.1 eV, is 0.58 per eV per atom."]}, "run_times": {"this_calculation": ["The learned potential PET-MAD, first guess at the structure, which DFT may not use (30 atoms): 12 s on 4 vCPUs (Intel Xeon).", "VASP, BEEF-vdW single point, 4 runs (30 atoms): from 2.8 min (8 k-points, spin-polarised, light settings) to 10 min (54 k-points, light settings) on 32 vCPUs, summing to 25 min.", "The learned potential PET-OMat, finite-difference Hessian to precondition DFT's relaxation (30 atoms): 18 s on 4 vCPUs (AMD EPYC).", "VASP, BEEF-vdW relaxation (30 atoms, 54 k-points, 5 steps): 10 min on 32 vCPUs (AMD EPYC).", "VASP, BEEF-vdW single point with band energies (30 atoms, 80 k-points, bands at 54 k-points): 17 min on 32 vCPUs (AMD EPYC).", "Together these used 28 vCPU-hours."]}}